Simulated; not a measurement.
{"formula": "Ga3AlSb4", "space_group": "P-43m", "property": "point defect", "of": {"defect": "Ga on Al's site"}, "method": {"name": "DD-RSH-CAM supercell at one k-point, with the atoms held where r²SCAN+rVV10 left them after a search in PBEsol, and corrected for its size", "program": "VASP 6.6.1, with our DFT code for the band gap and the permittivities, and pydefect 0.10.1 for the correction", "known_error": "This sort of defect wasn't checked systematically, but donors' levels deeper than 0.1 eV were 0.4 eV from measured ones on average, and anion vacancies' 0.2 eV."}, "notes": ["Charges from +2 to −2 were calculated, in a supercell of 48 atoms whose images lie 10.6 Å apart. There, at one mean-value k-point, away from Γ, VASP relaxed twelve defect structures with PBEsol, and then, with r²SCAN+rVV10, the best at each charge that the defect held. A relaxation stops, often at its first step in the second functional, once it is predicted to gain under 4 meV more in the first or 8 meV in the second, and that gain is counted. One that runs out of steps may have up to 50 meV left. The size correction (after Kumagai and Oba) uses a static permittivity of 14.8.", "An electron that might trap itself beside it wasn't sought. Only the nearest neighbours are listed, so longer bonds may be left out.", "The remaining notes are on the crystal's structure and ground state.", "Without spin–orbit coupling, a narrow gap in r²SCAN+rVV10 of a compound of Sb, Te, Hg or Tl can be too wide as well as too narrow.", "With spin–orbit coupling a gap in r²SCAN+rVV10 is usually too narrow, so it needn't be nearer the real one than the gap without."], "values": {"host_band_gap_eV": 1.1, "stable_charges": [0], "transition_levels": []}, "structure": {"cell": {"a": 6.119}, "sites": [["Ga", "3c", 0, 0.5, 0.5], ["Al", "1a", 0, 0, 0], ["Sb", "4e", 0.2507, 0.2507, 0.2507]], "relaxed_in": "r²SCAN+rVV10", "starting_structure": "an ordered model of a disordered alloy, made by putting other elements into a structure from the Materials Project or the Crystallography Open Database and relaxing it with the learned potential PET-OMat"}, "ground_state": {"method": "r²SCAN+rVV10", "program": "our DFT code", "energy_above_hull_meV_per_atom": 2, "magnetic_order": "none"}, "notes_on_the_results": {"notes": ["VASP then ran DD-RSH-CAM on one of the defect's structures and on the perfect cell, with the atoms held. Those are the states that were stable in r²SCAN or might become so, and the hybrid hasn't tested any other charge. The valence-band top is the perfect cell's highest level, moved by r²SCAN's step from its k-point to the true top, and the gap of 1.1 eV is DD-RSH-CAM's by our DFT code. These values leave out spin–orbit coupling, which narrows the ground state's gap by 0.22 eV. DD-RSH-CAM's share of exact exchange falls from 100% at short range to 7% at long range, which is the inverse of the crystal's electronic permittivity, and is half way between at 0.4 Å.", "The defect is neutral at every Fermi level, with no level found in the gap. No positive state was found to be stable in the gap. No negative state was found to be stable in the gap.", "Counting from the valence-band top, the study from r²SCAN+rVV10's energies, in HSE06's gap of 1.1 eV, has no level in the gap.", "At a charge of 0, it has 4 Sb at 2.65 Å, where Al had 4 Sb at 2.66 Å."]}, "run_times": {"this_property": ["Our DFT code, r²SCAN DFPT permittivity and Born charges with their ground state (8 atoms, 256 k-points, 256-point k-mesh for the density and further k-points of its own for the field's response): 25 s on 16 vCPUs (AMD EPYC).", "Our DFT code, RPA@r²SCAN dielectric matrix at one q-point with its ground state (8 atoms, 4 k-points, 956 empty bands, 150 eV screening cutoff): 14 s on 16 vCPUs (AMD EPYC).", "Our DFT code, DD-RSH-CAM single point (8 atoms, 5×5×5 k-mesh): 35 s on 16 vCPUs (AMD EPYC).", "Our DFT code, DD-RSH-CAM's screened stand-in single point with band energies (8 atoms, 5×5×5 k-mesh, bands at 2 k-points): 46 s on 16 vCPUs (AMD EPYC).", "Our DFT code, r²SCAN single point, 2 runs (8 atoms): 6 s (54 k-points) and 10 s (256 k-points) on 4 vCPUs (AMD EPYC).", "Our DFT code, r²SCAN single point with band energies, 3 runs (8 atoms, 5×5×5 k-mesh): from 6 s (bands at 4 k-points) to 12 s (bands at 36 k-points) on 4 vCPUs (AMD EPYC), summing to 27 s.", "Our DFT code, HSE06 single point with band energies (8 atoms, 5×5×5 k-mesh, bands at 2 k-points): 44 s on 16 vCPUs (AMD EPYC).", "Our DFT code, r²SCAN DFPT Γ-point phonons, permittivity and Born charges with their ground state (8 atoms, 256 k-points, 256-point k-mesh for the density and further k-points of its own for the field's response): 49 s on 16 vCPUs (AMD EPYC).", "pydefect, finite-size charge corrections, 11 runs: 2 to 3 s each on 4 vCPUs, summing to 23 s.", "Its runs, timed or not, include those on the perfect crystal, and the semilocal search for the defect's structures."]}}